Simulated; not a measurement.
{"formula": "SrCa2YbSb2O", "space_group": "I4mm", "property": "relaxed structure and formation energy", "method": {"name": "r²SCAN+rVV10", "program": "our DFT code", "known_error": "On compounds with a large volume per atom in our tests, it missed measured formation enthalpies by 0.06 eV per atom and volumes by 1.7% on average. Its competing phases and elements may have used any of our builds. Put on one zero, their energies agreed within 0.13 meV per atom in nine of ten, but about one magnetic run in fifty ended in another state."}, "notes": ["The values with spin–orbit coupling rest on a further run, with no atom moved. All the others leave it out. In our tests on six compounds, our DFT code and VASP differed by 0.01 eV per atom on average in the coupling's effect on the formation energy.", "The hull is built from a list of measured and predicted phases of these elements, in the same method. Most of those were relaxed by a learned potential and then loosely by DFT, which in a few left the potential's cell as it was.", "A label such as Sb1 counts that element's sites, in the structure's order.", "Our list of phases has no other structure of this formula, so none was compared.", "r²SCAN binds trivalent Yb too weakly, by about 0.6 eV for each Yb atom beyond its usual error, and divalent YbCl₂ by 0.4, in our tests against measurement."], "caution": "Some of these results are doubtful; see the notes after them.", "values": {"formation_energy_eV_per_atom": -1.872, "energy_above_hull_meV_per_atom": 26, "cohesive_energy_eV_per_atom": 4.31, "band_gap_eV": 0.0, "states_at_fermi_level_per_eV_per_atom": 0.1, "unenhanced_sommerfeld_coefficient_mJ_per_K2_per_mol_of_atoms": 0.24, "density_g_per_cm3": 5.44, "volume_Å3_per_atom": 26.16, "magnetic_order": "none", "formation_energy_with_spin_orbit_eV_per_atom": -1.861, "band_gap_with_spin_orbit_eV": 0.0, "states_at_fermi_level_with_spin_orbit_per_eV_per_atom": 0.3, "dimensions_of_bonding": 3, "is_polar": true, "nearest_neighbours_Å": {"Ca–O": 2.36, "Yb–O": 2.4, "Sr–O": 3.09, "Sr–Sb": 3.2, "Ca–Sb": 3.23}, "neighbours": {"Sr": "1 O at 3.09 Å and 5 Sb (1 at 3.20 and 4 at 3.37 Å)", "Ca": "2 O at 2.36 Å (170° apart) and 4 Sb (2 at 3.23 and 2 at 3.29 Å)", "Yb": "1 O at 2.40 Å and 5 Sb (4 at 3.34 and 1 at 3.39 Å)", "Sb1": "4 Ca at 3.29 Å, 4 Sr at 3.37 Å and 1 Yb at 3.39 Å", "Sb2": "1 Sr at 3.20 Å, 4 Ca at 3.23 Å and 4 Yb at 3.34 Å", "O": "4 Ca at 2.36 Å, 1 Yb at 2.40 Å and 1 Sr at 3.09 Å [OCa₄YbSr octahedron, uneven bonds, angles 85 to 95°]"}, "shortest_distances_of_other_pairs_Å": {"Ca–Ca": 3.32, "Ca–Yb": 3.51, "Sr–Ca": 3.72}, "lowest_mixture_of_other_formulas": [{"formula": "Sr2Ca2Sb2O", "space_group": "I4/mmm", "share_of_atoms": 0.5, "formation_energy_eV_per_atom": -1.924, "structure_is_from": "OQMD"}, {"formula": "Ca2Yb2Sb2O", "space_group": "I4/mmm", "share_of_atoms": 0.5, "formation_energy_eV_per_atom": -1.871, "structure_is_from": "our own calculations"}], "energy_above_that_mixture_meV_per_atom": 26}, "structure": {"cell": {"a": 4.696, "c": 16.609}, "sites": [["Sr", "2a", 0, 0, 0], ["Ca", "4b", 0, 0.5, 0.1738], ["Yb", "2a", 0, 0, 0.3309], ["Sb", "2a", 0, 0, 0.5351], ["Sb", "2a", 0, 0, 0.8074], ["O", "2a", 0, 0, 0.1863]], "relaxed_in": "r²SCAN+rVV10", "before_relaxation": {"source": "a calculated one from the Open Quantum Materials Database", "space_group": "I4mm", "cell": {"a": 4.732, "c": 16.811}, "sites": [["Sr", "2a", 0, 0, 0], ["Ca", "4b", 0, 0.5, 0.176], ["Yb", "2a", 0, 0, 0.3296], ["Sb", "2a", 0, 0, 0.5383], ["Sb", "2a", 0, 0, 0.8082], ["O", "2a", 0, 0, 0.1906]]}}, "notes_on_the_results": {"notes": ["DFT reaches this structure both by itself and after a learned potential has taken the relaxation's first steps. No distortion of lower symmetry was looked for, except any that an order of spins or orbitals brings, so the crystal may be unstable against one.", "The states at the Fermi level are averaged over about 0.1 eV. Its bands overlap so little that this average may be what gives it most of them, so they and the Sommerfeld coefficient are only rough.", "The formation energy is relative to fcc Sr (ferromagnetic in r²SCAN+rVV10, unlike the real metal; the moments lower that metal by about 8 meV per Sr atom), fcc Ca, fcc Yb, rhombohedral Sb and O₂ molecules.", "No moments survive from a start with parallel spins.", "It has no gap, as the valence and conduction bands overlap, by at least 0.03 eV. r²SCAN puts ytterbium's filled 4f states too high, which often closes a gap. In that functional the crystal's electrons nearly fill whole bands, so the real one may well be a semiconductor.", "With spin–orbit coupling it has no gap, as the valence and conduction bands touch. Without it there is none, as they overlap by at least 0.03 eV."]}, "run_times": {"relaxation_and_ground_state": ["The learned potential PET-MAD, first guess at the structure, which DFT may not use (7 atoms): 10 s on 4 vCPUs (AMD EPYC).", "Our DFT code, r²SCAN+rVV10 single point, 4 runs (7 atoms): from 18 s (243 k-points, light settings) to 31 s (512 k-points) on 4 vCPUs (Intel Xeon), summing to 1.8 min.", "Our DFT code, r²SCAN+rVV10 relaxation (7 atoms, 243 k-points, 7 steps): 23 s on 16 vCPUs (Intel Xeon).", "Our DFT code, r²SCAN+rVV10 relaxation (7 atoms, 72 k-points, 5 steps): 24 s on 4 vCPUs (Intel Xeon).", "Our DFT code, r²SCAN+rVV10 single point (7 atoms, 243 k-points, spin-polarised, light settings): 81 s on 4 vCPUs (Intel Xeon).", "Our DFT code, r²SCAN+rVV10 single point with band energies, 2 runs (7 atoms, 243 k-points): 14 s (bands at 352 k-points) and 18 s (bands at 127 k-points) on 16 vCPUs.", "Our DFT code, r²SCAN+rVV10 single point with band energies (7 atoms, 243 k-points, bands at 10 k-points): 27 s on 4 vCPUs (Intel Xeon).", "Our DFT code, r²SCAN+rVV10 single point with density of states (7 atoms, 147 k-points, 1,176-point k-mesh for the density of states): 18 s on 16 vCPUs (Intel Xeon).", "Our DFT code, r²SCAN+rVV10+SOC single point with density of states (7 atoms, 147 k-points, 1,176-point k-mesh for the density of states): 38 s on 16 vCPUs (Intel Xeon).", "Our DFT code, r²SCAN+rVV10+SOC single point with band energies (7 atoms, 147 k-points, bands at 10 k-points): 8 s on 16 vCPUs (Intel Xeon).", "Together these used 48 vCPU-minutes."]}}